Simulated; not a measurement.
{"formula": "GeS2", "space_group": "P4_2/nmc", "property": "point defect", "of": {"defect": "As on Ge's site"}, "method": {"name": "HSE06 supercell at one k-point, with the atoms held where r²SCAN+rVV10 left them after a search in PBEsol, and corrected for its size", "program": "VASP 6.6.1, with our DFT code for the band gap and the permittivities, and pydefect 0.10.1 for the correction"}, "notes": ["Charges from +1 to −1 were calculated, in a supercell of 48 atoms whose images lie 9.8 Å apart. There, at one mean-value k-point, away from Γ, VASP relaxed ten defect structures with PBEsol, and then, with r²SCAN+rVV10, the best at each charge that the defect held. A relaxation stops, often at its first step in the second functional, once it is predicted to gain under 4 meV more in the first or 8 meV in the second, and that gain is counted. One that runs out of steps may have up to 50 meV left. The size correction (after Kumagai and Oba) uses a static permittivity of 5.2 to 10.1 by axis.", "Only the nearest neighbours are listed, so longer bonds may be left out.", "The remaining notes are on the crystal's structure and ground state.", "A real form can lie above another if it is made at high pressure or temperature. DFT can also misrank two forms, as r²SCAN puts rutile above anatase, and hcp Co above bcc.", "The gap in r²SCAN+rVV10 is typically 20 to 30% too narrow, by our tests."], "caution": "Some of these results are doubtful; see the notes after them.", "structure": {"origin_choice": 2, "cell": {"a": 3.476, "c": 11.006}, "sites": [["Ge", "2a", 0.75, 0.25, 0.75], ["S", "4d", 0.25, 0.25, 0.1221]], "relaxed_in": "r²SCAN+rVV10", "starting_structure": "a calculated one from the Materials Project"}, "values": {"host_band_gap_eV": 2.26, "stable_charges": [1, 0, -1], "transition_levels": [{"charges": "+1/0", "above_valence_band_eV": 1.27, "below_conduction_band_eV": 1.0}, {"charges": "0/-1", "above_valence_band_eV": 1.4, "below_conduction_band_eV": 0.87}]}, "ground_state": {"method": "r²SCAN+rVV10", "program": "our DFT code", "energy_above_hull_meV_per_atom": 26, "magnetic_order": "none"}, "notes_on_the_results": {"notes": ["VASP then ran HSE06 on three of the defect's structures and on the perfect cell, with the atoms held. Those are the states that were stable in r²SCAN or might become so, and the hybrid hasn't tested any other charge. The valence-band top is the perfect cell's highest level, moved by r²SCAN's step from its k-point to the true top, and the gap of 2.3 eV is HSE06's by our DFT code.", "As the Fermi level rises through the gap, the defect's charge goes from +1 to 0, then −1. (+1/0) lies 1.27 eV above the valence-band top and 1.00 eV below the conduction-band bottom. (0/−1) lies 1.40 eV above the valence-band top and 0.87 eV below the conduction-band bottom.", "Counting from the valence-band top, the study from r²SCAN+rVV10's energies, in the same gap, has (+1/0) at 1.10 eV; (0/−1) at 1.33 eV.", "At a charge of +1, it has 4 S at 2.20 Å, where Ge had 4 S at 2.24 Å. At a charge of 0, with one unpaired electron and 83% of the atoms' spin on three S and one As, it has 4 S at 2.27 to 2.40 Å, where Ge had 4 S at 2.24 Å. At a charge of −1, it has 4 S at 2.32 to 2.59 Å, where Ge had 4 S at 2.24 Å.", "The charge 0 is stable by only 0.06 eV, which is within this method's error, so it may not be stable at all.", "The remaining notes are on the crystal's structure and ground state.", "The crystal lies 26 meV per atom above another structure of this formula, a measured one (COD 1528803) in space group I-42d, whose strongest bonds, judged by their lengths, form a three-dimensional network."], "on_the_method": {"known_error": "Twenty donors' levels were 0.13 eV from measured ones on average, but the eight deeper than 0.1 eV were 0.3 off and the worst 1.2."}}, "run_times": {"this_property": ["Our DFT code, r²SCAN single point, 2 runs (6 atoms): 6 s (64 k-points) and 7 s (288 k-points) on 4 vCPUs (AMD EPYC).", "Our DFT code, r²SCAN single point with band energies, 2 runs (6 atoms, 64 k-points): 7 s (bands at 21 k-points) and 8 s (bands at 67 k-points) on 4 vCPUs (AMD EPYC).", "Our DFT code, HSE06 single point with band energies (6 atoms, 98 k-points, bands at 4 k-points): 30 s on 16 vCPUs (AMD EPYC).", "Our DFT code, r²SCAN single point with band energies (6 atoms, 144 k-points, bands at 4 k-points): 6 s on 4 vCPUs (AMD EPYC).", "Our DFT code, r²SCAN DFPT Γ-point phonons, permittivity and Born charges with their ground state (6 atoms, 128 k-points, 432-point k-mesh for the density and further k-points of its own for the field's response): 29 s on 16 vCPUs (AMD EPYC).", "pydefect, finite-size charge corrections, 11 runs: 2 to 3 s each on 4 vCPUs (AMD EPYC), summing to 25 s.", "Its runs, timed or not, include those on the perfect crystal, and the semilocal search for the defect's structures."]}}